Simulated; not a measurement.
{"formula": "Sc2RhAu", "space_group": "P4/mmm", "property": "optical response and colour of a metal", "method": {"name": "r²SCAN", "program": "dft", "known_error": "In our tests on 21 metals, its reflectance near 633 nm missed the measured one by 4 percentage points in the median, but by 19 to 28 in copper, TiN and AuAl₂, and in an earlier test by 38 in VN."}, "notes": ["The spectrum is that of independent particles, without local fields or spin–orbit coupling. The free electrons' damping isn't calculated, but taken as 0.1 eV. The transitions between bands are smeared by 0.1 eV, and their lifetimes, which would smooth peaks and dips, are left out.", "A reflectance is a flat surface's at normal incidence, and the colour is that of its mirror reflection in daylight. They and ε are means over polarisations. The film is free-standing and has that mean ε, and the sunlight is AM1.5G. The sphere is far smaller than the wavelength, and a value for a range is a mean over photon energy. The dip is the lowest clear local minimum from 390 to 750 nm, and its place is only rough.", "r²SCAN puts the filled d bands of Au too high, so any transitions from them begin too low, in a true metal by some tenths of an eV.", "The lowest plasmon is taken as the first energy at which ε₁ rises through zero with an ε₂ under 2, or under 5 if that zero is sharp. The strongest peak of energy loss can lie far higher. Over 8 eV ε₁ often grazes zero, so the plasmon can be many eV wide, and another zero could have counted. Its energy hasn't been tested against measurement."], "values": {"unscreened_plasma_energy_of_free_electrons_eV": 6.28, "least_unscreened_plasma_energy_over_polarisations_eV": 5.41, "polarisation_of_plasmon_and_onset": "across c", "lowest_plasmon_eV": 12.01, "interband_onset_eV": null, "reflectance_percent": {"450 nm": 29, "550 nm": 38, "633 nm": 47, "650 nm": 50}, "permittivity_at_633_nm": {"ε1": -2.8, "ε2": 7.5}, "dip_in_reflectance": {"wavelength_nm": 440, "reflectance_percent": 29}, "interband_ε2": {"0.5 eV": 24, "0.75 eV": 19, "1 eV": 22, "1.25 eV": 11, "1.5 eV": 6.5, "2 eV": 7.2, "3 eV": 6.9, "5 eV": 8.6}, "plasmonic_quality_−ε1/ε2_at_633_nm": 0.37, "colour_CIELAB": {"L*": 69, "a*": 5, "b*": 13, "C*": 14}, "sunlight_absorbed_by_an_opaque_piece_percent": 39, "daylight_through_a_10_nm_film_percent": 50, "width_of_hyperbolic_range_eV": 0.0, "absorption_of_a_small_sphere_in_water_um2_per_um3": {"400 to 700 nm": 25, "700 to 1350 nm": 7.0}, "mean_interband_ε2_from_800_to_2500_nm": 16}, "structure": {"cell": {"a": 4.697, "c": 3.263}, "sites": [["Sc", "2e", 0, 0.5, 0.5], ["Rh", "1a", 0, 0, 0], ["Au", "1c", 0.5, 0.5, 0]], "relaxed_in": "r²SCAN", "starting_structure": "a calculated one from the Alexandria database"}, "ground_state": {"method": "r²SCAN", "program": "dft", "energy_above_hull_meV_per_atom": 63, "magnetic_order": "none"}, "notes_on_the_results": {"notes": ["The free electrons' plasma energy is 6.28 eV (6.7 across c and 5.4 along c). The plasmon is given for light polarised across c, where the crystal conducts best. That polarisation's ε₁ first rises through zero at 2.32 eV, but with an ε₂ of 6.4 that is too damped to count as a plasmon. The lowest zero that is sharp, or has little loss, is the plasmon at 12.01 eV.", "Up to 8 eV, the mean ε₂ of the transitions between bands has a local peak of 13 at 4.0 eV. For light polarised across c, the ε₂ of the transitions between bands is already over 1 at 0.3 eV, the lowest energy that is looked at, so no onset is given. A clear window, in which it stays under 1 just above the plasmon, is looked for only where the plasmon lies under 5 eV.", "At 633 nm, depending on the polarisation, it reflects 50% across c and 43% along c, a contrast of 6 points by the unrounded values.", "Between 0.5 and 5 eV, a small sphere of it in water absorbs with its most prominent peak at 2.17 eV, where its cross-section for each volume is 29 μm² per μm³ and ε is −1.7 + 6.6i for the polarisation that absorbs most. By 5 eV that cross-section has risen further, to 57. The sphere's plasmon needs ε₁ near −3.5 and a small ε₂.", "From 3.75 eV to 4.20 eV, ε₁ is negative for one polarisation and positive for another, and that is the widest of several such stretches. But to count as hyperbolic it has to be larger in size than ε₂ in both, and no such range is 0.05 eV wide. Within that stretch it comes nearest at 4.12 eV, where ε is 1.1 + 15i across c and −0.73 + 10i along c."]}, "run_times": {"this_property": ["r²SCAN single point with independent-particle optics (4 atoms, 800 k-points, 200-point k-mesh for the optics, 68 bands, k·p interpolation between the k-points): 46 s on 4 vCPUs (Intel Xeon)."]}}